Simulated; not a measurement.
{"formula": "La2Zr2O7", "space_group": "Fd-3m", "property": "the thermal expansion, the Grüneisen parameter, and the volume and bulk modulus when warm", "method": {"name": "quasi-harmonic phonons, starting from the crystal as relaxed in r²SCAN", "program": "The DFT code; the learned potential PET-MAD; the learned potential PET-OMat", "settings": {"functional": "r2SCAN", "axes": false}, "run_in": "r²SCAN", "by_quantity": ["bulk modulus: r²SCAN, Reuss's bound at 300 K", "Grüneisen parameter, linear thermal expansion: r²SCAN, quasi-harmonic to first order, at 300 K", "heat capacity: r²SCAN, quasi-harmonic to first order, at constant pressure, with the electrons' part, if any, at 300 K", "mean linear thermal expansion: r²SCAN, quasi-harmonic to first order"], "in_general": "Phonons at a few wavevectors are calculated with the crystal pulled and pushed, after relaxing it in the chosen functional. Grüneisen's relation gives the expansion, at the volume of 0 K. Further anharmonicity and magnetic disorder are left out. For 50 simple crystals at 300 K, PBEsol and r²SCAN were typically 5–10% off measurement, and one time in ten a quarter off (Adachi, 2009; Corruccini and Gniewek, 1961; others). The DFT code gives the forces and stresses. Our own scripts take the compliance and the phonons by finite differences, and sum over the modes. Learned potentials, on structures that they relaxed, usually guide the choice of wavevectors and swelling.", "caveats": ["Learned potentials only chose its wavevectors and screened its stability.", "Here the full approximation takes each frequency as a straight line in the strain. In our test on seven cubic crystals, a fifth to a third of its rise over the first-order value came from that simplification.", "This first-order formula was chosen here over the full quasi-harmonic one because it matched measured expansions better, and this crystal may have been among those compared."]}, "caution": "Some of these results are doubtful; see the notes after them.", "structure": {"origin_choice": 2, "cell": {"a": 10.814}, "sites": [["La", "16c", 0, 0, 0], ["Zr", "16d", 0.5, 0.5, 0.5], ["O", "8a", 0.125, 0.125, 0.125], ["O", "48f", 0.4184, 0.125, 0.125]], "relaxed_in": "r²SCAN", "starting_structure": "a measured one from the Crystallography Open Database"}, "values": {"mean_linear_thermal_expansion_at_300_K_by_r²SCAN_in_10⁻⁶/K": 9.7, "mean_linear_thermal_expansion_from_300_to_1000_K_by_r²SCAN_in_10⁻⁶/K": 10.8, "mean_Grüneisen_parameter_at_300_K_by_r²SCAN": 2.08, "thermal_pressure_coefficient_at_300_K_by_r²SCAN_in_MPa/K": 4.85, "Reuss_bulk_modulus_at_300_K_by_r²SCAN_in_GPa": "162.9 (and 169.8 at 0 K without vibrations)", "heat_capacity_at_constant_pressure_at_300_K_by_r²SCAN_in_J/(K·mol_of_atoms)": 20.7, "volume_at_300_K_with_vibrations_by_r²SCAN_in_Å³_per_atom": "14.54 (and 14.37 without them)", "mean_linear_thermal_expansion_at_300_K_in_the_full_quasi-harmonic_approximation_by_r²SCAN_in_10⁻⁶/K": 10.5, "share_of_the_positive_part_of_the_expansion_at_300_K_that_modes_with_a_negative_Grüneisen_parameter_cancel_by_r²SCAN_in_%": 0}, "notes_on_the_results": {"notes": ["Thermal expansion, quasi-harmonic to first order, in the DFT code with r²SCAN. The phonons are frozen waves at one special wavevector, in a supercell of 44 atoms, with the crystal pulled and pushed by up to 0.8%. The wavevectors were chosen by the learned potentials PET-MAD and PET-OMat, which give 11.5 and 12.1 × 10⁻⁶/K for the mean coefficient, on structures that the potentials relaxed and DFT didn't. In our tests on smaller cells such a set typically missed a denser one's mean coefficient by 1%, and one time in ten by 4%.", "At 300 K the mean linear coefficient is 9.7 × 10⁻⁶/K. The mean coefficient is 5.7 at 100 K, 8.5 at 200 K, 10.3 at 400 K, 10.6 at 500 K, 10.9 at 700 K, 11.1 at 1000 K and 11.2 at 1300 K, and averages 10.8 from 300 to 1000 K. The modes and the stiffness are kept as at 0 K, so a real crystal's coefficient usually rises further when hot.", "At 300 K the coefficient is the mean Grüneisen parameter, 2.08, times the heat capacity, 2.33 J/(K cm³), over three times the bulk modulus, 166.3 GPa by Reuss's bound, all at the volume that zero-point motion gives at 0 K. The first two multiply to the thermal pressure coefficient, by which the pressure rises at fixed volume: 4.85 MPa/K. The full quasi-harmonic approximation, which lets the crystal soften as it swells, gives 10.5 × 10⁻⁶/K, and in insulators tends to overshoot. Here the full approximation takes each frequency as a straight line in the strain. In our test on seven cubic crystals, a fifth to a third of its rise over the first-order value came from that simplification.", "The lowest third of the modes, at 130 cm⁻¹ on average and with 44% of their kinetic energy on La, have a Grüneisen parameter of 2.92, and add 5.4 × 10⁻⁶/K to the mean coefficient. For the middle third (282 cm⁻¹, 68% on O) those are 1.62 and 2.7, and for the highest (515 cm⁻¹, 96% on O) 1.42 and 1.7. In our test, a finer set of wavevectors typically moved such a parameter by under 0.1, but by up to 0.4, and a frequency by up to 6%. No mode at these wavevectors has a negative Grüneisen parameter.", "Zero-point motion changes the static crystal's volume by +0.60%, and warming to 300 K by a further +0.58%, which makes 14.54 Å³ per atom. That takes the bulk modulus from the static crystal's 169.8 GPa to 162.9. The heat capacity at 300 K is 20.3 J/(K·mol of atoms) at constant volume, and 20.7 at constant pressure.", "The calculated modes' frequencies follow, in cm⁻¹ at the volume of 0 K, with each one's Grüneisen parameter under an even pressure in brackets. At X: 2 × 61 (8.23), 2 × 75 (5.46), 2 × 84 (4.30), 2 × 98 (2.43), 2 × 122 (3.07), 2 × 128 (0.74), 2 × 161 (2.40), 2 × 164 (1.43), 2 × 170 (1.47), 2 × 174 (1.38), 2 × 189 (0.78), 2 × 195 (1.92), 2 × 228 (1.53), 2 × 243 (0.67), 2 × 249 (2.05), 2 × 257 (2.48), 2 × 287 (1.61), 2 × 313 (1.02), 2 × 321 (1.83), 2 × 323 (1.44), 2 × 332 (1.72), 2 × 351 (1.49), 2 × 368 (1.38), 2 × 376 (1.25), 2 × 389 (1.12), 2 × 436 (2.16), 2 × 500 (1.22), 2 × 528 (1.08), 2 × 536 (1.73), 2 × 547 (1.66), 2 × 552 (1.57), 2 × 691 (1.17), 2 × 737 (1.14).", "In DFT the crystal is stable at the wavevectors that were calculated, near the volume that zero-point motion gives it, and hasn't been tested elsewhere. It is stable throughout the zone in the learned potentials PET-MAD and PET-OMat, on structures that the potentials relaxed and DFT didn't. Left out are defects, melting and other changes of phase, and any anharmonicity beyond the modes' shift with strain."], "on_the_method": {"caveats": ["The wavevectors were chosen by the learned potentials PET-MAD and PET-OMat, which give 11.5 and 12.1 × 10⁻⁶/K for the mean coefficient, on structures that the potentials relaxed and DFT didn't. In our tests on smaller cells such a set typically missed a denser one's mean coefficient by 1%, and one time in ten by 4%.", "For the middle third (282 cm⁻¹, 68% on O) those are 1.62 and 2.7, and for the highest (515 cm⁻¹, 96% on O) 1.42 and 1.7. In our test, a finer set of wavevectors typically moved such a parameter by under 0.1, but by up to 0.4, and a frequency by up to 6%."]}}, "run_times": {"this_calculation": ["The learned potential PET-MAD, relaxation, and quasi-harmonic phonons in supercells (22-atom unit cell): 2.4 min on 4 vCPUs (Intel Xeon).", "The learned potential PET-OMat, relaxation, and quasi-harmonic phonons in supercells (22-atom unit cell): 1.7 min on 4 vCPUs (Intel Xeon).", "r²SCAN single point, 8 runs (22 atoms, 4×4×4 k-mesh): 10 to 14 s each on 4 vCPUs (AMD EPYC), summing to 87 s.", "r²SCAN single point, 10 runs (44 atoms, 18 k-points): 18 to 23 s each on 16 vCPUs, summing to 3.4 min.", "Together these used 76 vCPU-minutes."]}}